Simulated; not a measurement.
{"formula": "AgPd2O3", "space_group": "P-3m1", "property": "electric field gradients and quadrupole couplings", "method": {"name": "r²SCAN", "program": "dft", "known_error": "In our tests on 74 crystals, 83 quadrupole couplings of various elements lay typically 10% from the measured ones, and within 25% four times in five, though small ones can be far off."}, "notes": ["The gradients are for atoms at rest. Vzz is the tensor's principal value of largest size. A coupling is the size of eQVzz/h, for the isotope's tabulated quadrupole moment Q (Stone, IAEA, INDC(NDS)-0833, 2021). A site's number counts its element's sites in the structure's order.", "The remaining notes are on the crystal's structure and ground state.", "r²SCAN puts Cu's and Ag's filled d levels too high, so such a compound's gap is typically 0.8 to 1.5 eV too narrow, and can close."], "caution": "Some of these results are doubtful; see the notes after them.", "structure": {"cell": {"a": 6.131, "c": 4.912}, "sites": [["Ag", "2d", "1/3", "2/3", 0.4412], ["Pd", "1a", 0, 0, 0], ["Pd", "3e", 0.5, 0, 0], ["O", "6i", 0.17, 0.83, 0.7986]], "relaxed_in": "r²SCAN", "starting_structure": "a calculated one from the Alexandria database"}, "values": {"sites": {"Ag": {"Vzz_1e21_V_per_m2": -4.03, "asymmetry": 0.0}, "Pd1": {"Vzz_1e21_V_per_m2": null}, "Pd2": {"Vzz_1e21_V_per_m2": null}, "O": {"Vzz_1e21_V_per_m2": -4.75, "asymmetry": 0.91, "Vzz_axis": "at 54° to its shortest bond (to Pd)", "isotope": "17O", "quadrupole_coupling_size_MHz": 2.94, "highest_NQR_line_MHz": 0.789}}}, "ground_state": {"method": "r²SCAN", "program": "dft", "energy_above_hull_meV_per_atom": 54, "magnetic_order": "none"}, "notes_on_the_results": {"notes": ["In 10²¹ V/m², Vzz comes out as −1.44 (asymmetry 0.00) at Pd1 and −7.83 (asymmetry 0.54) at Pd2. That isn't given as a value, since it's what is left of large parts that cancel, on which our codes have disagreed.", "By Löwdin's projections, O's p orbital along the axis of Vzz holds 1.71 electrons, and the two across it 1.59 each on average. These counts move charge from anions to cations, so they compare only between sites with like neighbours, and to about 0.03 electron. In our tests an imbalance of under 0.2 electron followed the gradient poorly.", "Where the asymmetry is near 1, Vzz's sign and axis say little."]}, "run_times": {"this_property": ["r²SCAN single point with electric field gradients (12 atoms, 252 k-points): 12 s on 4 vCPUs (AMD EPYC).", "r²SCAN single point (12 atoms, 252 k-points): 15 s on 4 vCPUs (AMD EPYC).", "Together these used 1.8 vCPU-minutes."]}}